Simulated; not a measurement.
{"compound": "Rh2(C5HF6N2)4(MeCN)2", "formula": "C24H10F24N10Rh2", "g_per_mol": 1100.2, "ligands_with_charges_guessed_from_their_bond_lengths": {"C5HF6N2": "FC(F)(F)c1cc(C(F)(F)F)[n-]n1, bound by 2 N to 2 metal atoms", "MeCN": "CC#N, bound by 1 N"}, "crystal": "The start is a measured structure (at 100 K, McCarty et al., 2012, doi:10.1039/c1dt11649e; COD 7017910). As it's used here, it's in P-1 and is made of molecules, with 1 C24H10F24N10Rh2 in a primitive cell.", "method": "Plane-wave PAW DFT in VASP 6.6.1, at 520 eV, without spin–orbit coupling. rev-vdW-DF2 relaxed the crystal, with its cell and in its starting symmetry unless a mode at Γ proved clearly unstable, and the free molecule. r²SCAN-D4, r²SCAN+rVV10 and, in all but the dearest crystals, PBE0-D4 are single points on those structures. The compound is taken to stay this crystal and to evaporate whole: melting, other crystal forms, the loss of a ligand and decomposition weren't calculated, so a value doesn't show that it can be sublimed. Each molecule is in a cube that keeps it over 9 Å from its images, with a dipole correction. The crystal's k-mesh is 2×2×2 for its energies, in a primitive cell of 9.4×9.4×10.8 Å. PBE0's exact exchange is cut off at 7 Å in both phases. No other size of molecule was tried in the vapour. Its vibrations weren't calculated, so it has no vapour pressure, and the crystal's stability is untested.", "known_errors": ["In a check against measurements, rev-vdW-DF2 met our marks for enthalpies and temperatures, but missed our mark for changes between like compounds. They're mostly halides, carbonyls, cyclopentadienyls and β-diketonates, with no amide or alkoxide. Some vibrations, single points and gases' shapes were redone after its first scores.", "On 69 measured crystals the enthalpy's mean error was 13% in rev-vdW-DF2, 13% in r²SCAN-D4, 19% in r²SCAN+rVV10 and 11% in PBE0-D4, with biases of +8%, +3%, +17% and +3%. Part of that is the measurements', as two of one compound differ by 13% on average, in the 39 that have several. In rev-vdW-DF2 the change between 92 like pairs was off by 14 kJ/mol (81% of its mean size), with the right sign in 40 of the 53 changes of 10 kJ/mol or more.", "On 29, the kelvins at which a measured pressure is reached were off by 8%, 12%, 8% and 12%, in that order of methods, and the pressures by a mean 1.0, 1.6, 1.0 and 1.7 powers of ten. For the 16 metal-organics, hypothetical packings included, log10 of the calculated pressure over the measured one averaged +1.2, +1.9, +0.1 and +2.4, and 9 M(acac)3's entropies of sublimation were 12 to 20% too high, which r²SCAN+rVV10's high enthalpies offset.", "Hypothetical packings were off by 24% in 25 enthalpies and 15% in 6 temperatures, in rev-vdW-DF2. The worst temperature, ZrBr4's, was off by -44%.", "A second DFT program, our DFT code, repeated 44 early crystals' static energies on the same structures. It differed by a mean 1.5% in r²SCAN+rVV10, but was always lower in rev-vdW-DF2: by 4 to 7% for compounds with carbon, and by up to 18% for halides.", "In small crystals, 680 eV (six tested) or finer grids (five) moved the static energies by 0.6% at most. Another 3 Å on the least vacuum and the mesh's least repeat (eleven) moved them by up to 0.3%, or 2% in SbI3. A larger cell for the vibrations moved six crystals' entropies by up to 1.6%, and their lowest optical modes by up to 7%, but in 39 whose first cell had forces of over 0.04 eV/Å it moved the entropy by up to 6%, and in 17 of those a low mode by 10 to 58%. ", "For a random 30 early molecules of over 35 atoms, a longer search of the gas's shapes, from another seed, gained at most 0.6 kJ/mol (0.3% of the static energy). "], "spin": {"net_unpaired_electrons": "0", "about": "No other spin of the crystal's own molecule was calculated. The monomer's spin was chosen separately."}, "sublimation": [{"change": "Rh2(C5HF6N2)4(MeCN)2, crystal → Rh2(C5HF6N2)4(MeCN)2, gas", "static_energy_kJ_per_mol": {"rev-vdW-DF2": 160.8, "r²SCAN-D4": 162.0, "r²SCAN+rVV10": 195.8, "PBE0-D4": 143.7, "range": "52.1 kJ/mol, 31% of their mean size"}, "enthalpy_at_298_K_kJ_per_mol_guessed_as_2RT_less": {"rev-vdW-DF2": 155.8, "r²SCAN-D4": 157.1, "r²SCAN+rVV10": 190.9, "PBE0-D4": 138.8, "range": "52.1 kJ/mol, 32% of their mean size"}}, {"change": "1/2 Rh2(C5HF6N2)4(MeCN)2, crystal → RhC12F12H5N5 (the monomer), gas", "static_energy_kJ_per_mol": {"rev-vdW-DF2": 373.3, "r²SCAN-D4": 361.0, "r²SCAN+rVV10": 385.1, "PBE0-D4": 345.1, "range": "40.0 kJ/mol, 11% of their mean size"}, "enthalpy_at_298_K_kJ_per_mol_guessed_as_2RT_less": {"rev-vdW-DF2": 368.3, "r²SCAN-D4": 356.0, "r²SCAN+rVV10": 380.1, "PBE0-D4": 340.1, "range": "40.0 kJ/mol, 11% of their mean size"}}], "parts_of_the_first_static_energy_kJ_per_mol": {"parting_the_rigid_molecules_in_rev-vdW-DF2": 168.8, "their_relaxing_in_the_gas_in_rev-vdW-DF2": -8.0, "the_D4_term_of_r²SCAN-D4": 102.8, "the_D4_term_of_PBE0-D4": 159.6}, "in_rev-vdW-DF2": {"mean_bonds_Å": {"measured": {"Rh–N": 2.078, "Rh to Rh (bridged, and perhaps no bond)": 2.353}, "relaxed_crystal": {"Rh–N": 2.066, "Rh to Rh (bridged, and perhaps no bond)": 2.366}, "gas": {"Rh–N": 2.063, "Rh to Rh (bridged, and perhaps no bond)": 2.366}}, "crystal": {"density_g_per_cm3": 2.107, "short_contacts_between_molecules_Å": {"F···H": 2.29, "F···C": 3.05, "F···F": 2.85}, "space_group": "P-1", "hall_symbol": "-P 1", "cell_Å_and_degrees": [9.361, 9.417, 10.758, 109.431, 102.267, 92.531], "fractional_sites": "Rh 0.5613 0.0181 0.6133; F 0.2133 0.2569 0.9209; F 0.4434 0.3257 0.9277; F 0.3708 0.0887 0.8950; F 0.1106 0.2401 0.3224; F 0.9298 0.1811 0.4046; F 0.0349 0.0017 0.2783; F 0.7120 0.4232 0.8723; F 0.9010 0.3169 0.8103; F 0.8738 0.5484 0.8128; F 0.3977 0.2941 0.2427; F 0.6076 0.2333 0.1945; F 0.5837 0.4727 0.2959; N 0.6778 0.0596 0.8151; N 0.3680 0.1072 0.6305; N 0.2971 0.0870 0.5012; N 0.6297 0.2125 0.5842; N 0.5606 0.1917 0.4543; C 0.7587 0.1024 0.9216; C 0.1547 0.2054 0.6380; C 0.6971 0.4201 0.5415; C 0.2839 0.1779 0.7143; C 0.1677 0.1452 0.5040; C 0.7121 0.3498 0.6386; C 0.6000 0.3158 0.4268; C 0.8642 0.1590 0.0516; C 0.3287 0.2127 0.8639; C 0.0620 0.1413 0.3786; C 0.7981 0.4094 0.7827; C 0.5467 0.3284 0.2907; H 0.0636 0.2574 0.6745; H 0.7475 0.5311 0.5534; H 0.9768 0.1604 0.0364; H 0.8499 0.0870 0.1112; H 0.8475 0.2756 0.1082"}, "gas": {"Rh2(C5HF6N2)4(MeCN)2": {"search": "The learned potential OrbMol-v2 relaxed 32 shaken starts, with any groups turned, and no other isomer tried. DFT relaxed the shape that it has in the crystal's start, and the potential's lowest. They ended within 0.3 kJ/mol.", "ligand_atoms_at_bonding_distance": "Rh has 5 N (×2)", "dipole_D": 0.17, "structure_Å": "Rh -0.804 -0.862 0.103; Rh 0.804 0.861 -0.103; F -4.164 -0.293 -3.832; F -4.274 -0.589 -1.654; F -3.040 -1.924 -2.874; F 0.097 4.050 -2.214; F -0.474 3.658 -4.303; F 1.340 2.744 -3.456; F -4.467 -0.083 1.173; F -3.439 -0.860 2.942; F -4.645 0.973 3.096; F -0.097 4.559 0.617; F 0.922 3.834 2.414; F -0.971 4.939 2.602; F 0.101 -4.562 -0.611; F -0.928 -3.834 -2.401; F 0.964 -4.941 -2.600; F 4.455 0.095 -1.172; F 3.442 0.846 -2.962; F 4.654 -0.986 -3.078; F -0.101 -4.047 2.217; F -1.332 -2.740 3.472; F 0.487 -3.660 4.302; F 4.169 0.297 3.824; F 4.250 0.652 1.653; F 3.005 1.931 2.920; N -2.237 -2.388 0.293; N 2.242 2.382 -0.301; N -1.392 0.185 -1.564; N -0.471 1.170 -1.682; N -1.582 0.689 1.200; N -0.663 1.676 1.082; N 0.662 -1.677 -1.082; N 1.582 -0.691 -1.200; N 0.473 -1.171 1.682; N 1.392 -0.184 1.564; C -3.037 -3.218 0.413; C 3.056 3.193 -0.447; C -1.927 1.399 -3.374; C -2.327 2.452 2.371; C 2.326 -2.456 -2.369; C 1.930 -1.395 3.374; C -2.278 0.307 -2.576; C -0.777 1.912 -2.768; C -2.594 1.139 1.973; C -1.095 2.747 1.782; C 1.093 -2.749 -1.780; C 2.593 -1.142 -1.973; C 0.781 -1.912 2.768; C 2.279 -0.303 2.575; C -4.037 -4.251 0.567; C 4.078 4.199 -0.639; C -3.431 -0.622 -2.730; C 0.044 3.084 -3.179; C -3.777 0.294 2.292; C -0.311 4.011 1.851; C 0.308 -4.012 -1.846; C 3.777 -0.298 -2.293; C -0.039 -3.083 3.184; C 3.418 0.641 2.738; H -2.431 1.764 -4.261; H -2.938 3.095 2.993; H 2.936 -3.100 -2.991; H 2.435 -1.759 4.261; H -4.050 -4.608 1.608; H -3.810 -5.097 -0.098; H -5.030 -3.852 0.313; H 4.167 4.441 -1.708; H 3.817 5.112 -0.085; H 5.045 3.823 -0.275"}, "RhC12F12H5N5 (the monomer)": {"search": "The learned potential OrbMol-v2 relaxed 48 shaken starts, with its groups turned and its ligands swung about the metal. DFT relaxed the shape that it has in the crystal's start, and the potential's lowest. The first ended lower, by 0.9 kJ/mol. A longer search with the potential, from another seed, then proposed a form. DFT relaxed that, which gained under 0.3 kJ/mol, if anything.", "net_unpaired_electrons": 1, "ligand_atoms_at_bonding_distance": "Rh has 4 N", "dipole_D_in_r²SCAN": 8.74, "structure_Å": "Rh 0.268 -0.863 0.191; F 4.013 2.521 -2.593; F 3.531 4.349 -1.470; F 2.069 3.492 -2.876; F -2.952 -4.087 1.020; F -2.628 -4.451 -1.116; F -4.605 -3.793 -0.406; F 1.651 2.190 3.367; F 2.766 0.337 3.019; F 0.589 0.359 2.723; F -2.375 2.234 -0.125; F -2.745 1.807 -2.244; F -4.408 1.719 -0.812; N 1.736 1.246 -1.072; N -1.611 -1.785 -0.260; N 1.844 -1.850 0.786; N 1.412 0.738 0.106; N -1.581 -0.460 -0.454; C 2.805 -2.363 1.187; C 2.582 2.584 0.562; C -3.700 -1.098 -0.713; C 2.445 2.368 -0.815; C -2.884 -2.198 -0.407; C 1.904 1.503 1.124; C -2.820 -0.007 -0.714; C 4.000 -2.992 1.702; C 3.002 3.175 -1.935; C -3.263 -3.629 -0.230; C 1.731 1.118 2.539; C -3.083 1.437 -0.974; H 3.085 3.396 1.075; H -4.767 -1.092 -0.905; H 4.761 -3.063 0.911; H 3.772 -4.003 2.070; H 4.404 -2.391 2.531"}}}, "run_times": ["r²SCAN single point on a molecule, to choose its spin, in VASP (70 atoms): 96 s on 32 vCPUs (AMD EPYC).", "rev-vdW-DF2 relaxation of a crystal and its cell in VASP (70 atoms): 1,977 s on 16 vCPUs (AMD EPYC).", "single points on a crystal, up to r²SCAN+rVV10, in VASP (70 atoms): 675 s on 16 vCPUs (AMD EPYC).", "single points on a crystal, up to PBE0, in VASP (70 atoms): 3,991 s on 32 vCPUs (AMD EPYC).", "rev-vdW-DF2 single point on a molecule in its crystal's shape, in VASP (70 atoms): 283 s on 32 vCPUs (AMD EPYC).", "a search of a molecule's shapes, with the learned potential OrbMol-v2, 7 runs (35 to 70 atoms): 74 to 693 s each on 8 vCPUs (AMD EPYC, Intel Xeon).", "rev-vdW-DF2 relaxation of a molecule in VASP, 2 runs (70 atoms): 2,016 to 3,527 s each on 32 vCPUs (AMD EPYC).", "single points on a molecule, up to r²SCAN+rVV10, in VASP (70 atoms): 928 s on 32 vCPUs (AMD EPYC).", "single points on a molecule, up to PBE0, in VASP (70 atoms): 4,100 s on 32 vCPUs (AMD EPYC).", "r²SCAN single point on a molecule, to choose its spin, in VASP, 2 runs (35 atoms): 167 to 205 s each on 16 vCPUs (AMD EPYC).", "rev-vdW-DF2 relaxation of a molecule in VASP, 7 runs (35 atoms): 3,372 to 9,398 s each on 16 vCPUs (AMD EPYC, Intel Xeon).", "single points on a molecule, up to r²SCAN+rVV10, in VASP, 2 runs (35 atoms): 1,725 to 4,656 s each on 16 vCPUs (AMD EPYC, Intel Xeon).", "single points on a molecule, up to PBE0, in VASP (35 atoms): 1,676 s on 16 vCPUs (AMD EPYC)."]}